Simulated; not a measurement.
{"formula": "MgTiZn2", "space_group": "P4/mmm", "property": "surface energy and work function", "of": {"face": "(0 0 1)", "termination": "half a plane of MgTi, with 2 Zn at 1.67 Å beneath it as cut"}, "method": {"name": "r²SCAN on a slab", "program": "dft", "known_error": "In our r²SCAN tests on four faces of Fe and Ni, work functions were 0.25 to 1.0 eV too low, and Fe's mean surface energy matched measurement; other magnets' are untested."}, "notes": ["The slab was started in the crystal's magnetic order, and no other was tried at the face.", "The surface stress is rough: in our test on one face of a metal, it went from 0.8 to 1.9 N/m with the mesh and the thickness.", "The moments are sizes, for each element's outermost atoms, however deep those lie. Each is within a sphere whose radius is about 0.4 of its atom's shortest bond, so a change in that bond at the face changes the value by that alone.", "The cut leaves half of one plane on each side, and a face that ends in a whole plane can have very different values.", "The cut breaks 20.9 Mg–Zn (2.75 Å), 20.9 Ti–Zn (2.75 Å), 10.4 Mg–Ti (3.09 Å) and 5.2 Ti–Ti (3.34 Å) bonds per nm², for the two new faces together.", "The slab is bare and stoichiometric. A learned potential (PET-OMat) chose its cut and starting positions, from which r²SCAN relaxed it. A reconstruction may have been missed, and no other thickness was tried."], "caution": "Some of these results are doubtful; see the notes after them.", "structure": {"cell": {"a": 4.375, "c": 3.336}, "sites": [["Mg", "1a", 0, 0, 0], ["Ti", "1c", 0.5, 0.5, 0], ["Zn", "2e", 0, 0.5, 0.5]], "relaxed_in": "r²SCAN", "starting_structure": "a calculated one from the Alexandria database", "slab": {"atoms": 32, "thickness_A": 13.3, "surface_cell": {"a": 4.37, "b": 8.76, "gamma": 90.0}}}, "values": {"surface_energy_J_per_m2": 1.56, "work_function_eV": 3.52, "tensile_surface_stress_averaged_over_directions_N_per_m": 1.3, "outer_atoms_move_out_from_slab_middle_A": {"Mg": 0.39, "Ti": -1.51}, "moment_within_spheres_of_topmost_atoms_μB": {"Ti": 0.88}, "their_moment_within_spheres_in_the_crystal_μB": {"Ti": 0.35}}, "ground_state": {"method": "r²SCAN", "program": "dft", "energy_above_hull_meV_per_atom": 59, "magnetic_order": "antiferromagnetic", "kind_of_order_is_decided_in_this_method": false}, "notes_on_the_results": {"notes": ["Relaxing forms new Zn–Zn bonds of 2.78 Å.", "It moves Ti atoms by up to 2.2 Å, so the values are of a face that has rearranged, and may no longer end as it was cut.", "Another cut of this face gives 1.51 J/m², as the mean of its two sides.", "The remaining notes are on the crystal's structure and ground state.", "The magnetic order is undecided, since the lowest states are too close to rank with confidence. Only some starts reach its moments, and DFT often gives such a metal moments that the real one lacks, so this one's may not be real."]}, "run_times": {"this_property": ["The learned potential PET-OMat, first guess at the structure, which DFT may not use (8 atoms): 8 s on 4 vCPUs (AMD EPYC).", "The learned potential PET-OMat, screening and relaxations of candidate slabs, 3 runs (at most 96 atoms): from 41 s (1 face) to 2.3 min (13 faces) on 16 vCPUs (AMD EPYC), summing to 3.7 min.", "r²SCAN relaxation in a fixed cell, 4 runs (spin-polarised, cell with vacuum): from 32 s (16 atoms, 99 k-points, 4 steps) to 5.7 min (32 atoms, 45 k-points, 5 steps) on 16 vCPUs, summing to 11 min.", "r²SCAN single point, 7 runs (spin-polarised): from 23 s (8 atoms, 1,768 k-points) to 3.9 min (32 atoms, 91 k-points, cell with vacuum) on 16 vCPUs, summing to 11 min.", "Together these used 6.9 vCPU-hours.", "These runs were for 4 cuts of its faces together."]}}